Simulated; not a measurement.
{"formula": "YTl", "space_group": "Pm-3m", "property": "electron–phonon coupling and superconductivity", "method": {"name": "Harmonic phonons and their coupling to the electrons by linear response in PBEsol, with spin–orbit coupling, and then the isotropic Eliashberg equations, with an assumed μ* of 0.13, the conventional value (arXiv:cond-mat/9604124), which we take at the phonons' root mean square energy", "program": "dft", "known_error": "In our tests on 11 heavy superconductors it gave 0.4 to 3.4 times the measured transition temperatures, and typically 0.8 times."}, "notes": ["The mesh of phonons stands for a supercell 16 Å wide. The electrons' smearing of 0.4 eV, with which the phonons were calculated, can hide a weak charge-density wave. For the sums over the Fermi surface, the phonons and their coupling were interpolated onto a much denser mesh.", "The anisotropic transition temperature is from equations that let the gap vary over the Fermi surface, and follow the density of states away from the Fermi level.", "A transition temperature of zero means that none was found down to 0.1 K.", "It's in PBEsol since we don't run r²SCAN's linear response with spin–orbit coupling.", "The remaining notes are on the crystal's structure and ground state.", "A real form can lie above another if it is made at high pressure or temperature. DFT can also misrank two forms, as r²SCAN puts rutile above anatase, and hcp Co above bcc."], "caution": "Some of these results are doubtful; see the notes after them.", "values": {"electron_phonon_coupling_lambda": 0.31, "lambda_by_the_element_that_moves": {"Y": 0.12, "Tl": 0.19}, "three_lowest_branches_share_of_lambda_percent": 68, "most_strongly_coupled_share_of_the_zone_that_gives_half_of_lambda_percent": 27, "superconducting_temperature_K": 0.0, "superconducting_temperature_at_other_mu_star_K": {"0.10": 0, "0.16": 0}, "superconducting_temperature_anisotropic_K": 0.25, "sommerfeld_coefficient_with_phonon_enhancement_mJ_per_K2_per_mol_of_formula_units": 5.1, "states_of_both_spins_at_fermi_level_per_eV_per_atom": 0.82, "plasma_energy_eV": 3.7, "root_mean_square_fermi_speed_1e6_m_per_s": 0.41, "coupling_weighted_logarithmic_mean_phonon_energy_meV": 7.4, "coupling_weighted_root_mean_square_phonon_energy_meV": 10, "lambda_times_mean_square_phonon_energy_meV2": 32, "phonon_energy_below_which_half_of_lambda_lies_meV": 7.2, "highest_phonon_energy_meV": 20}, "structure": {"cell": {"a": 3.782}, "sites": [["Y", "1a", 0, 0, 0], ["Tl", "1b", 0.5, 0.5, 0.5]], "relaxed_in": "r²SCAN", "starting_structure": "a measured one from the Crystallography Open Database"}, "ground_state": {"method": "r²SCAN", "program": "dft", "energy_above_hull_meV_per_atom": 30, "magnetic_order": "none"}, "notes_on_the_results": {"notes": ["The values aren't for the structure given, but for the one to which it relaxes again in PBEsol without spin–orbit coupling, where its volume is 3.6% smaller.", "The density of states is averaged over much less than 0.1 eV, and a mean over that range differs from it.", "With an eighth of the points on the mesh for the Fermi surface, λ comes out 4% higher. The full mesh's density of states is within 3% of the converged one. The phonons' own mesh wasn't refined. At q = (0.5, 0, 0) and q = (0.5, 0.5, 0) in the reciprocal axes of the cell that is given, where a distortion would double the primitive cell, the phonons are merely interpolated, so an instability there could be missed.", "The remaining notes are on the crystal's structure and ground state.", "The crystal lies 30 meV per atom above another structure of this formula, one built by analogy with a form of YAl, in space group Cmcm."]}, "run_times": {"this_property": ["PBEsol single point (2 atoms, 256 k-points): 4 s on 4 vCPUs (Intel Xeon).", "PBEsol relaxation, 2 runs (2 atoms, 4 steps): 13 s (13×13×13 k-mesh) and 14 s (4,394 k-points) on 4 vCPUs (Intel Xeon).", "PBEsol+SOC DFPT electron–phonon coupling with its ground state, Boltzmann resistivity and Eliashberg equations (2 atoms, 1,458 k-points, 54-point q-mesh, 21,296-point fine k- and q-mesh): 4.2 min on 60 vCPUs (AMD EPYC).", "Together these used 4.3 vCPU-hours."]}}